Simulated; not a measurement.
{"formula": "VAu7", "space_group": "Fm-3m", "property": "magnetic ground state among collinear orders", "method": {"name": "r²SCAN", "program": "dft", "known_error": "On metals of V to Ni other than oxides and halides in our tests, it told rightly whether a magnet has a net moment or is an antiferromagnet in 82 of 96, made strong magnets' net moments 14% too large on average, and gave moments to 13 of 22 that have no magnetic order. Its competing phases and elements may have used any of our builds. Put on one zero, their energies agreed within 0.13 meV per atom in nine of ten, but about one magnetic run in fifty ended in another state."}, "notes": ["The moments are spins alone, and a site's is that within a sphere whose radius is about 0.4 of its atom's shortest bond.", "A label such as Au2 counts that element's sites, in the structure's order.", "The values with spin–orbit coupling rest on a further run, with no atom moved and the spins started along c. All the others leave it out.", "The polarisation is averaged over about 0.1 eV.", "Moments that are too large can reverse the polarisation's sign, as they do in iron.", "In our tests r²SCAN made most magnetic metals' net moments too large, a few by over half. A weak moment can be several times too large, and even a large one may not be real."], "caution": "Some of these results are doubtful; see the notes after them.", "values": {"magnetic_order": "ferromagnetic", "kind_of_order_is_decided_in_this_method": true, "net_moment_μB_per_formula_unit": 3.41, "magnetisation_T": 0.29, "site_moments_μB": {"V": 2.7, "Au2": 0.06}, "spin_polarisation_at_fermi_level_percent": 24, "with_spin_orbit": {"sizes_of_spin_moments_μB": {"V": 2.6}, "net_spin_moment_μB_per_formula_unit": 3.15}, "without_it_on_the_same_k_points": {"sizes_of_spin_moments_μB": {"V": 2.63}, "net_spin_moment_μB_per_formula_unit": 3.22}, "list_of_orders": [{"order": "parallel spins", "energy_meV_per_magnetic_atom": 0}, {"order": "spins opposed in 1/4 of the V–V pairs at 5.81 Å", "energy_meV_per_magnetic_atom": 63}, {"order": "spins opposed in half of the V–V pairs at 5.81 Å", "energy_meV_per_magnetic_atom": 78}, {"order": "spins opposed in 2/3 of the V–V pairs at 5.81 Å", "energy_meV_per_magnetic_atom": 99}]}, "structure": {"cell": {"a": 8.22}, "sites": [["V", "4a", 0, 0, 0], ["Au", "4b", 0.5, 0.5, 0.5], ["Au", "24d", 0, 0.25, 0.25]], "relaxed_in": "r²SCAN", "starting_structure": "a calculated one from the Alexandria database"}, "ground_state": {"method": "r²SCAN", "program": "dft", "energy_above_hull_meV_per_atom": 83}, "notes_on_the_results": {"notes": ["By their coarse meshes of k-points, the list's energies can be several meV off.", "This is the lowest state found from five collinear starts. The list's distances and energies, per V, are from rougher runs with fewer k-points, on the structure relaxed from parallel spins. With the two compared states relaxed and with the full k-points, the best other state of short period (spins opposed in half of the pairs at 5.81 Å) lies 106 meV per V higher. An order that turns over less often, as with two layers up and two down, or unevenly, as with one spin in four, lies closer to parallel spins, at +63 meV per V in the rougher runs, but isn't counted as the best other state. The list leaves out the state without moments, which lies at +1363."]}}